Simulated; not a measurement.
{"series": "Permittivity and gap: rutile TiO₂ with n times 2 Al for Ti and 1 O vacancy, in the lowest arrangement found, as a (101) film clamped to the lattice of IrO₂", "what_changes": "the share", "about": "These values are gathered from the members' own records, and the series may have further members that aren't given here. A pair of members is compared in the methods that have both. The methods disagree on it if two put it in opposite orders, each by more than any stated margin, and it's otherwise too close to tell if one is within that margin. Signs are counted likewise. A percentage is null where the mean size is within the margin. Agreement between methods doesn't show that they're right.", "quantities": [{"quantity": "1000 over the static permittivity normal to the film", "methods_and_checks": [{"for": ["n = 0"], "about": "DFT in VASP at 0 K, in small ordered cells, from structures that the learned potential PET-MAD proposed. Each functional has its own relaxations. A ferroelectric cell's permittivity is that of one frozen domain. So a dopant or strain that makes it more polar can lower it here, and yet raise it at room temperature, by bringing the Curie point nearer. No such permittivity has a check against measurements. Of the checks against measurements that bear on such cells, r²SCAN+rVV10 passed 1 and missed 3, as the members' records say. Undoped rutile TiO₂ is much too soft here. Its permittivity in r²SCAN+rVV10 is about 270 along a and 440 along c, against a measured 90 and 167 at room temperature, and 115 and 251 at 4 K (Samara and Peercy). So it probably turns polar too readily with strain or dopants. In PBEsol even the stress-free crystal distorts, by its vibration at (½, ½, ¼), which the real one doesn't."}, {"for": ["n = 1 in 16 formula units, Ti₁₄Al₂O₃₁", "n = 1 in 8 formula units, Ti₆Al₂O₁₅"], "about": "DFT in VASP at 0 K, in small ordered cells, from structures that the learned potential PET-MAD proposed. Each functional has its own relaxations. A ferroelectric cell's permittivity is that of one frozen domain. So a dopant or strain that makes it more polar can lower it here, and yet raise it at room temperature, by bringing the Curie point nearer. No such permittivity has a check against measurements. Of the checks against measurements that bear on such cells, r²SCAN+rVV10 passed 1 and missed 4, as the members' records say. It missed the check of changes with doping and alloying. A doped cell is one arrangement in one shape of cell, either of which can decide the sign of a change. Undoped rutile TiO₂ is much too soft here. Its permittivity in r²SCAN+rVV10 is about 270 along a and 440 along c, against a measured 90 and 167 at room temperature, and 115 and 251 at 4 K (Samara and Peercy). So it probably turns polar too readily with strain or dopants. In PBEsol even the stress-free crystal distorts, by its vibration at (½, ½, ¼), which the real one doesn't."}], "members": [{"member": "n = 0", "note": "Its own record lists a doubt.", "r²SCAN+rVV10": 3.0, "PBEsol": 1.5, "LDA": 3.8}, {"member": "n = 1 in 16 formula units, Ti₁₄Al₂O₃₁", "note": "By formal charges, its ions' shifts give a polarisation in µC/cm² of 7.8 in r²SCAN+rVV10, 8.9 in PBEsol and 7.9 in the LDA. Its own record lists a doubt.", "r²SCAN+rVV10": 2.3, "PBEsol": 2.3, "LDA": 3.7}, {"member": "n = 1 in 8 formula units, Ti₆Al₂O₁₅", "note": "As the cell repeats, its added Al atoms form endless sheets of sites under 4.7 Å apart. By formal charges, its ions' shifts give a polarisation in µC/cm² of 12.3 in r²SCAN+rVV10, 13.3 in PBEsol and 11.3 in the LDA. Since the film keeps the shear of its dopants' order, lengths in its plane differ by up to 1.2% in r²SCAN+rVV10 from those of an unsheared film on that electrode, whose permittivity could differ by tens of percent. Its own record lists a doubt.", "r²SCAN+rVV10": 16.6, "PBEsol": 14.6, "LDA": 16.6}], "agreement": {"margin": 0.4, "all methods": {"on_each_member's_sign": {"agree": 3, "disagree": 0}, "on_each_pair's_order": {"agree": 2, "disagree": 1}}, "PBEsol against r²SCAN+rVV10": {"on_each_member's_sign": {"agree": 3, "disagree": 0}, "on_each_pair's_order": {"agree": 2, "disagree": 1}, "mean_difference": -1.17, "mean_absolute_difference_as_percent_of_the_mean_size": 16.0, "mean_absolute_difference_in_changes_between_members_as_percent_of_their_mean_size": 14.0}, "LDA against r²SCAN+rVV10": {"on_each_member's_sign": {"agree": 3, "disagree": 0}, "on_each_pair's_order": {"agree": 2, "disagree": 0, "too_close_to_tell": 1}, "mean_difference": 0.733, "mean_absolute_difference_as_percent_of_the_mean_size": 10.0, "mean_absolute_difference_in_changes_between_members_as_percent_of_their_mean_size": 9.8}}}, {"quantity": "1000 over the mean static permittivity", "methods_and_checks": [{"for": ["n = 0"], "about": "DFT in VASP at 0 K, in small ordered cells, from structures that the learned potential PET-MAD proposed. Each functional has its own relaxations. A ferroelectric cell's permittivity is that of one frozen domain. So a dopant or strain that makes it more polar can lower it here, and yet raise it at room temperature, by bringing the Curie point nearer. No such permittivity has a check against measurements. Of the checks against measurements that bear on such cells, r²SCAN+rVV10 passed 1 and missed 3, as the members' records say. Undoped rutile TiO₂ is much too soft here. Its permittivity in r²SCAN+rVV10 is about 270 along a and 440 along c, against a measured 90 and 167 at room temperature, and 115 and 251 at 4 K (Samara and Peercy). So it probably turns polar too readily with strain or dopants. In PBEsol even the stress-free crystal distorts, by its vibration at (½, ½, ¼), which the real one doesn't."}, {"for": ["n = 1 in 16 formula units, Ti₁₄Al₂O₃₁", "n = 1 in 8 formula units, Ti₆Al₂O₁₅"], "about": "DFT in VASP at 0 K, in small ordered cells, from structures that the learned potential PET-MAD proposed. Each functional has its own relaxations. A ferroelectric cell's permittivity is that of one frozen domain. So a dopant or strain that makes it more polar can lower it here, and yet raise it at room temperature, by bringing the Curie point nearer. No such permittivity has a check against measurements. Of the checks against measurements that bear on such cells, r²SCAN+rVV10 passed 1 and missed 4, as the members' records say. It missed the check of changes with doping and alloying. A doped cell is one arrangement in one shape of cell, either of which can decide the sign of a change. Undoped rutile TiO₂ is much too soft here. Its permittivity in r²SCAN+rVV10 is about 270 along a and 440 along c, against a measured 90 and 167 at room temperature, and 115 and 251 at 4 K (Samara and Peercy). So it probably turns polar too readily with strain or dopants. In PBEsol even the stress-free crystal distorts, by its vibration at (½, ½, ¼), which the real one doesn't."}], "members": [{"member": "n = 0", "note": "Its own record lists a doubt.", "r²SCAN+rVV10": 4.0, "PBEsol": 2.4, "LDA": 5.0}, {"member": "n = 1 in 16 formula units, Ti₁₄Al₂O₃₁", "note": "By formal charges, its ions' shifts give a polarisation in µC/cm² of 7.8 in r²SCAN+rVV10, 8.9 in PBEsol and 7.9 in the LDA. Its own record lists a doubt.", "r²SCAN+rVV10": 4.0, "PBEsol": 3.9, "LDA": 6.0}, {"member": "n = 1 in 8 formula units, Ti₆Al₂O₁₅", "note": "As the cell repeats, its added Al atoms form endless sheets of sites under 4.7 Å apart. By formal charges, its ions' shifts give a polarisation in µC/cm² of 12.3 in r²SCAN+rVV10, 13.3 in PBEsol and 11.3 in the LDA. Since the film keeps the shear of its dopants' order, lengths in its plane differ by up to 1.2% in r²SCAN+rVV10 from those of an unsheared film on that electrode, whose permittivity could differ by tens of percent. Its own record lists a doubt.", "r²SCAN+rVV10": 23.1, "PBEsol": 21.5, "LDA": 22.5}], "agreement": {"margin": 0.4, "all methods": {"on_each_member's_sign": {"agree": 3, "disagree": 0}, "on_each_pair's_order": {"agree": 2, "disagree": 0, "too_close_to_tell": 1}}, "PBEsol against r²SCAN+rVV10": {"on_each_member's_sign": {"agree": 3, "disagree": 0}, "on_each_pair's_order": {"agree": 2, "disagree": 0, "too_close_to_tell": 1}, "mean_difference": -1.1, "mean_absolute_difference_as_percent_of_the_mean_size": 10.6, "mean_absolute_difference_in_changes_between_members_as_percent_of_their_mean_size": 7.9}, "LDA against r²SCAN+rVV10": {"on_each_member's_sign": {"agree": 3, "disagree": 0}, "on_each_pair's_order": {"agree": 2, "disagree": 0, "too_close_to_tell": 1}, "mean_difference": 0.8, "mean_absolute_difference_as_percent_of_the_mean_size": 11.6, "mean_absolute_difference_in_changes_between_members_as_percent_of_their_mean_size": 13.6}}}, {"quantity": "the permittivity between fields of ±1 MV/cm normal to the film", "methods_and_checks": [{"for": ["n = 0"], "about": "DFT in VASP at 0 K, in small ordered cells, from structures that the learned potential PET-MAD proposed. Each functional has its own relaxations. Of the checks against measurements that bear on such cells, r²SCAN+rVV10 passed none and missed 1, as the members' records say."}, {"for": ["n = 1 in 16 formula units, Ti₁₄Al₂O₃₁", "n = 1 in 8 formula units, Ti₆Al₂O₁₅"], "about": "DFT in VASP at 0 K, in small ordered cells, from structures that the learned potential PET-MAD proposed. Each functional has its own relaxations. Of the checks against measurements that bear on such cells, r²SCAN+rVV10 passed none and missed 1, as the members' records say. A doped cell is one arrangement in one shape of cell, either of which can decide the sign of a change."}], "members": [{"member": "n = 0", "note": "Its own record lists a doubt.", "r²SCAN+rVV10": 255.0, "PBEsol": 327.0, "LDA": 223.0}, {"member": "n = 1 in 16 formula units, Ti₁₄Al₂O₃₁", "note": "The field switches it in PBEsol. Its own record lists a doubt.", "r²SCAN+rVV10": 180.0, "PBEsol": 227.0, "LDA": 167.0}, {"member": "n = 1 in 8 formula units, Ti₆Al₂O₁₅", "note": "As the cell repeats, its added Al atoms form endless sheets of sites under 4.7 Å apart. Since the film keeps the shear of its dopants' order, lengths in its plane differ by up to 1.2% in r²SCAN+rVV10 from those of an unsheared film on that electrode, whose permittivity could differ by tens of percent. Its own record lists a doubt.", "r²SCAN+rVV10": 59.5, "PBEsol": 67.2, "LDA": 59.4}], "agreement": {"margin": 6.7, "all methods": {"on_each_member's_sign": {"agree": 3, "disagree": 0}, "on_each_pair's_order": {"agree": 3, "disagree": 0}}, "PBEsol against r²SCAN+rVV10": {"on_each_member's_sign": {"agree": 3, "disagree": 0}, "on_each_pair's_order": {"agree": 3, "disagree": 0}, "mean_difference": 42.2, "mean_absolute_difference_as_percent_of_the_mean_size": 25.6, "mean_absolute_difference_in_changes_between_members_as_percent_of_their_mean_size": 32.9}, "LDA against r²SCAN+rVV10": {"on_each_member's_sign": {"agree": 3, "disagree": 0}, "on_each_pair's_order": {"agree": 3, "disagree": 0}, "mean_difference": -15.0, "mean_absolute_difference_as_percent_of_the_mean_size": 9.1, "mean_absolute_difference_in_changes_between_members_as_percent_of_their_mean_size": 16.3}}}, {"quantity": "the gap, in eV", "methods_and_checks": [{"for": ["n = 0"], "about": "DFT in VASP at 0 K, in small ordered cells, from structures that the learned potential PET-MAD proposed. Each functional has its own relaxations, but for the hybrids and any G₀W₀, which are on the r²SCAN+rVV10 structures. Of the checks against measurements that bear on such cells, HSE06 passed 1 and missed none, as the members' records say."}, {"for": ["n = 1 in 16 formula units, Ti₁₄Al₂O₃₁", "n = 1 in 8 formula units, Ti₆Al₂O₁₅"], "about": "DFT in VASP at 0 K, in small ordered cells, from structures that the learned potential PET-MAD proposed. Each functional has its own relaxations, but for the hybrids and any G₀W₀, which are on the r²SCAN+rVV10 structures. Of the checks against measurements that bear on such cells, HSE06 passed 1 and missed none, as the members' records say. A doped cell is one arrangement in one shape of cell, either of which can decide the sign of a change."}], "members": [{"member": "n = 0", "note": "Its own record lists a doubt.", "r²SCAN+rVV10": 2.26, "PBEsol": 1.88, "LDA": 1.87, "HSE06": 3.44, "dielectric-dependent hybrid": 3.02, "G₀W₀": 3.54}, {"member": "n = 1 in 16 formula units, Ti₁₄Al₂O₃₁", "note": "Its own record lists a doubt.", "r²SCAN+rVV10": 2.35, "PBEsol": 2.01, "LDA": 1.98, "HSE06": 3.55, "dielectric-dependent hybrid": 3.34}, {"member": "n = 1 in 8 formula units, Ti₆Al₂O₁₅", "note": "As the cell repeats, its added Al atoms form endless sheets of sites under 4.7 Å apart. Since the film keeps the shear of its dopants' order, lengths in its plane differ by up to 1.2% in r²SCAN+rVV10 from those of an unsheared film on that electrode, whose permittivity could differ by tens of percent. Its own record lists a doubt.", "r²SCAN+rVV10": 2.57, "PBEsol": 2.18, "LDA": 2.15, "HSE06": 3.81, "dielectric-dependent hybrid": 3.78}], "agreement": {"margin": 0.02, "all methods": {"on_each_member's_sign": {"agree": 3, "disagree": 0}, "on_each_pair's_order": {"agree": 3, "disagree": 0}}, "PBEsol against r²SCAN+rVV10": {"on_each_member's_sign": {"agree": 3, "disagree": 0}, "on_each_pair's_order": {"agree": 3, "disagree": 0}, "mean_difference": -0.37, "mean_absolute_difference_as_percent_of_the_mean_size": 15.5, "mean_absolute_difference_in_changes_between_members_as_percent_of_their_mean_size": 16.1}, "LDA against r²SCAN+rVV10": {"on_each_member's_sign": {"agree": 3, "disagree": 0}, "on_each_pair's_order": {"agree": 3, "disagree": 0}, "mean_difference": -0.393, "mean_absolute_difference_as_percent_of_the_mean_size": 16.4, "mean_absolute_difference_in_changes_between_members_as_percent_of_their_mean_size": 16.1}, "HSE06 against r²SCAN+rVV10": {"on_each_member's_sign": {"agree": 3, "disagree": 0}, "on_each_pair's_order": {"agree": 3, "disagree": 0}, "mean_difference": 1.21, "mean_absolute_difference_as_percent_of_the_mean_size": 50.4, "mean_absolute_difference_in_changes_between_members_as_percent_of_their_mean_size": 19.4}, "dielectric-dependent hybrid against r²SCAN+rVV10": {"on_each_member's_sign": {"agree": 3, "disagree": 0}, "on_each_pair's_order": {"agree": 3, "disagree": 0}, "mean_difference": 0.987, "mean_absolute_difference_as_percent_of_the_mean_size": 41.2, "mean_absolute_difference_in_changes_between_members_as_percent_of_their_mean_size": 145.2}}}]}